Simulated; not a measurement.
{"formula": "MgSn2Sb2", "space_group": "Cmc2_1", "property": "plasma frequency and Fermi velocity", "method": {"name": "r²SCAN+rVV10", "program": "The DFT code and BoltzTraP2 26.3.1", "known_error": "In our tests on 28 metals, its plasma frequencies missed the measured ones by 13% in the median and were mostly too high, most of all in the magnets Fe and FeSn, at 1.7 and 2.6 times the measured."}, "notes": ["BoltzTraP2 interpolated the bands from 136 irreducible k-points. The sums over the Fermi surface are at 300 K, without spin–orbit coupling. The plasma frequency is Drude's, unscreened. All electrons are taken to have one mean free path λ, which isn't calculated. Correlations that make electrons heavier are left out."], "values": {"plasma_frequency_eV": 2.79, "rms_fermi_velocity_1e5_m_per_s": 6.3, "resistivity_times_mean_free_path_1e-16_ohm_m2": 42.5, "lowest_plasma_frequency_eV": 1.87, "highest_plasma_frequency_eV": 3.17, "resistivity_times_mean_free_path_along_best_axis_1e-16_ohm_m2": 33.0, "resistivity_times_mean_free_path_along_worst_axis_1e-16_ohm_m2": 86.5}, "structure": {"cell": {"a": 4.639, "b": 17.506, "c": 7.01}, "sites": [["Mg", "4a", 0, 0.0947, 0], ["Sn", "4a", 0, 0.3078, 0.1719], ["Sn", "4a", 0, 0.4712, 0.803], ["Sb", "4a", 0, 0.0714, 0.5908], ["Sb", "4a", 0, 0.3151, 0.6052]], "relaxed_in": "r²SCAN+rVV10", "starting_structure": "a calculated one from the Open Quantum Materials Database"}, "ground_state": {"method": "r²SCAN+rVV10", "program": "dft", "energy_above_hull_meV_per_atom": 140, "magnetic_order": "none"}, "notes_on_the_results": {"notes": ["The plasma frequency is 3.17 eV along b, 3.14 along a and 1.87 along c, with a root mean square of 2.79. On their own k-mesh, these sums have 0.21 states per eV and atom at the Fermi level.", "The resistivity times λ is 33.0 × 10⁻¹⁶ Ω m² along b, 34.9 along a and 86.5 along c, with a harmonic mean of 42.5."]}, "run_times": {"this_property": ["r²SCAN+rVV10 single point with band energies, 3 runs (10 atoms, 162 k-points): from 12 s (bands at 70 k-points) to 32 s (bands at 320 k-points) on 16 vCPUs (AMD EPYC), summing to 69 s.", "BoltzTraP2, band interpolation and Boltzmann transport, 2 runs (10 atoms): 3 s (4 bands, 70 irreducible k-points) and 4 s (5 bands, 136 irreducible k-points) on 4 vCPUs (Intel Xeon).", "Together these used 19 vCPU-minutes."]}}